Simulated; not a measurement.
{"formula": "Na3LaHo2Te6", "space_group": "C2/m", "property": "Bader charges", "method": {"name": "r²SCAN+rVV10, with Bader's analysis of the density", "program": "our DFT code", "known_error": "In our tests on ten compounds of lanthanides with 4f in the core, our DFT code's charge on the lanthanide was 0.03 to 0.08 e higher than VASP's, and no other element's differed by more."}, "notes": ["A Bader charge is not an oxidation state: in a salt it's usually smaller, and in an alloy it also counts how the atoms share the space.", "Our own script averages the atoms' charges, and gives any maximum of the density on a bond between two like atoms of a non-metal or metalloid to those atoms.", "The values leave out spin–orbit coupling.", "The remaining notes are on the crystal's structure and ground state.", "Ho is calculated as trivalent, with its 4f electrons held in the core, so their moment and levels are left out. Its PAW file is pslibrary's, regenerated with an added f projector that was set by agreement with VASP.", "The gap in r²SCAN+rVV10 is typically 20 to 30% too narrow, by our tests.", "With spin–orbit coupling a gap in r²SCAN+rVV10 is usually too narrow, so it needn't be nearer the real one than the gap without.", "The ground state's values with spin–orbit coupling are our DFT code's without it, plus the changes that VASP finds in r²SCAN, since our DFT code can't add it with our PAW files that hold 4f electrons in the core."], "caution": "The crystal's structure or ground state is in some doubt; see the notes after the results.", "structure": {"cell": {"a": 7.712, "b": 13.365, "c": 7.85, "beta": 109.18}, "sites": [["Na", "2a", 0, 0, 0], ["Na", "4g", 0, 0.3374, 0], ["La", "2d", 0, 0.5, 0.5], ["Ho", "4h", 0, 0.1673, 0.5], ["Te", "4i", 0.2328, 0, 0.7375], ["Te", "8j", 0.2473, 0.1731, 0.2621]], "relaxed_in": "r²SCAN+rVV10", "starting_structure": "a calculated one from the Alexandria database"}, "values": {"mean_charges_e": {"Na": 0.86, "La": 1.74, "Ho": 1.8, "Te": -1.32}, "mean_basin_volumes_Å3": {"Na": 10.1, "La": 23.1, "Ho": 17.5, "Te": 48.9}}, "ground_state": {"method": "r²SCAN+rVV10", "program": "our DFT code", "energy_above_hull_meV_per_atom": 5, "magnetic_order_without_4f_moments": "none"}, "notes_on_the_results": {"notes": ["The remaining notes are on the crystal's structure and ground state.", "The ground state's band edges weren't searched for again with spin–orbit coupling, so its gap with that may be too wide."]}, "run_times": {"this_property": ["Our DFT code, r²SCAN+rVV10 single point with Bader charges (12 atoms, 108 k-points): 9 s on 16 vCPUs (AMD EPYC)."]}}